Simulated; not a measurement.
{"formula": "Mn4Se3S2", "space_group": "C2/m", "property": "magnetic ground state among collinear orders", "method": {"name": "r²SCAN", "program": "dft", "known_error": "On metals of V to Ni other than oxides and halides in our tests, it told rightly whether a magnet has a net moment or is an antiferromagnet in 82 of 96, made strong magnets' net moments 14% too large on average, and gave moments to 13 of 22 that have no magnetic order. Its competing phases and elements may have used any of our builds. Put on one zero, their energies agreed within 0.13 meV per atom in nine of ten, but about one magnetic run in fifty ended in another state."}, "notes": ["The moments are spins alone, and a site's is that within a sphere whose radius is about 0.4 of its atom's shortest bond.", "A label such as Mn1 counts that element's sites, in the structure's order.", "Plain r²SCAN's moments in the antiferromagnetic metals that we tested were about right where the measured ones are large, but 1 to 2 μB too high where those are about 2 μB or less. Plain r²SCAN also gives moments, small or large, to many metals that have no magnetic order.", "Without a U, r²SCAN can turn an insulating sulfide or selenide with moments into a metal, as r²SCAN did GaV₄S₈ in our tests, though most such metals had no gap in HSE06 either.", "r²SCAN's large moments on Mn made several metals' volumes over 5% too large in our tests."], "caution": "Some of these results are doubtful; see the notes after them.", "values": {"magnetic_order": "antiferromagnetic", "kind_of_order_is_decided_in_this_method": true, "net_moment_μB_per_formula_unit": 0.0, "site_moments_μB": {"Mn1": [4.0, -4.0], "Mn2": [4.05, -4.05]}, "list_of_orders": [{"order": "the ground state's order (spins opposed in all of the Mn1–Mn1 pairs at 3.49 Å, all of the Mn1–Mn2 pairs at 3.72 Å, none at 4.87 Å, none at 5.34 Å and none of the Mn1–Mn1 pairs at 5.36 Å)", "energy_meV_per_magnetic_atom": -3.1}, {"order": "spins opposed in half of the Mn1–Mn1 pairs at 3.49 Å, half of the Mn1–Mn2 pairs at 3.72 Å, none at 4.87 Å, none at 5.34 Å and none of the Mn1–Mn1 pairs at 5.36 Å", "energy_meV_per_magnetic_atom": -0.6}, {"order": "parallel spins", "energy_meV_per_magnetic_atom": 0}, {"order": "spins opposed in none of the Mn1–Mn1 pairs at 3.49 Å, all of the Mn1–Mn2 pairs at 3.72 Å, all at 4.87 Å, all at 5.34 Å and all of the Mn1–Mn1 pairs at 5.36 Å", "energy_meV_per_magnetic_atom": 157}]}, "structure": {"cell": {"a": 12.383, "b": 3.712, "c": 9.163, "beta": 122.37}, "sites": [["Mn", "4i", 0.2061, 0, 0.324], ["Mn", "4i", 0.4021, 0, 0.1107], ["Se", "2a", 0, 0, 0], ["Se", "4i", 0.1994, 0, 0.7986], ["S", "4i", 0.3923, 0, 0.6144]], "relaxed_in": "r²SCAN", "starting_structure": "a calculated one from the Alexandria database"}, "ground_state": {"method": "r²SCAN", "program": "dft", "energy_above_hull_meV_per_atom": 54}, "notes_on_the_results": {"notes": ["By their coarse meshes of k-points, the list's energies can be several meV off.", "Spins are opposed in all of the Mn1–Mn1 pairs at 3.36 Å and in all of the Mn1–Mn2 pairs at 3.68 Å. The spins form alternating (101) layers, 2.5 Å apart. The pairs that Se or S bridges at over 140° are Mn–S–Mn at 4.84 Å (172°), all parallel; and Mn–Se–Mn at 5.35 to 5.39 Å (175 to 180°), all parallel.", "This is the lowest state found from 25 collinear starts. The list's distances and energies, per Mn, are from rougher runs with fewer k-points, on the structure relaxed from parallel spins. With the two compared states relaxed and with the full k-points, this state lies 10.4 meV per Mn below parallel spins. The list leaves out further states, from +25 up."]}}